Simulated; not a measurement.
{"formula": "Ga2SbAs", "space_group": "I-42d", "property": "point defect", "of": {"defect": "interstitial Sb"}, "method": {"name": "r²SCAN+rVV10 supercell at one k-point, searched from several starting structures in PBEsol, corrected for its size, and set against HSE06's band edges", "program": "VASP 6.6.1, with our DFT code for the band edges and the permittivity, and pydefect 0.10.1 for the correction", "known_error": "This sort of defect wasn't checked systematically, but donors' levels deeper than 0.1 eV were 0.4 eV from measured ones on average, and anion vacancies' 0.6 eV; formation energies were 0.5 eV off for Schottky and Frenkel pairs, nearly all in halides, and a like calculation of neutral oxygen vacancies was 0.8 eV off."}, "notes": ["Charges from +1 to −3 were calculated, in a supercell of 48 atoms whose images lie 11.0 Å apart. There, at one mean-value k-point, away from Γ, VASP relaxed 22 defect structures with PBEsol, and then, with r²SCAN+rVV10, the best at each charge that the defect held. A relaxation stops, often at its first step in the second functional, once it is predicted to gain under 4 meV more in the first or 8 meV in the second, and that gain is counted. One that runs out of steps may have up to 50 meV left. The size correction (after Kumagai and Oba) uses a static permittivity of 15.0 to 15.2 by axis.", "The remaining notes are on the crystal's structure and ground state.", "Without spin–orbit coupling, a narrow gap in r²SCAN+rVV10 of a compound of Sb, Te, Hg or Tl can be too wide as well as too narrow.", "With spin–orbit coupling a gap in r²SCAN+rVV10 is usually too narrow, so it needn't be nearer the real one than the gap without."], "caution": "Some of these results are doubtful; see the notes after them.", "structure": {"cell": {"a": 5.88, "c": 11.717}, "sites": [["Ga", "8d", 0.2749, 0.25, 0.125], ["Sb", "4a", 0, 0, 0], ["As", "4b", 0, 0, 0.5]], "relaxed_in": "r²SCAN+rVV10", "starting_structure": "a calculated one from the Alexandria database"}, "values": {"host_band_gap_eV": 1.07, "stable_charges": [1, 0, -1], "transition_levels": [{"charges": "+1/0", "above_valence_band_eV": 0.42, "below_conduction_band_eV": 0.65}, {"charges": "0/-1", "above_valence_band_eV": 0.65, "below_conduction_band_eV": 0.41}], "formation_energy_with_fermi_level_at_valence_band_top_eV": {"+1": 3.39, "0": 3.8, "-1": 4.46, "-2": 6.12, "-3": 7.58}, "formation_energy_with_fermi_level_in_mid_gap_eV": 3.8, "growth_for_these_energies": {"favours_the_defect": "most", "chemical_potentials_from_elements_at_0_K_eV": {"Sb": 0.0}, "in_equilibrium_with": ["the phases into which the crystal would decompose, in its place", "elemental Sb"]}, "opposite_growth": {"chemical_potentials_from_elements_at_0_K_eV": {"Sb": -0.41}, "in_equilibrium_with": ["the phases into which the crystal would decompose, in its place", "elemental Ga", "solid GaAs from the Materials Project"], "adds_to_formation_energy_eV": 0.41}, "unpaired_electrons": {"+1": 0, "0": 1, "-1": 0}, "capture_of_a_carrier": {"charge_before": 1, "captures": "electron", "zero_phonon_line_eV": 0.65, "relaxation_energy_eV": 0.79, "mean_phonon_energy_meV": null, "huang_rhys_factor": null, "classical_barrier_to_nonradiative_capture_eV": null, "emission_peak_if_radiative_eV": null, "emission_width_at_300_K_eV": null}}, "ground_state": {"method": "r²SCAN+rVV10", "program": "our DFT code", "energy_above_hull_meV_per_atom": 17, "magnetic_order": "none"}, "notes_on_the_results": {"notes": ["Aligned by the mean electrostatic potential, HSE06's valence-band top lies 0.14 eV below r²SCAN+rVV10's, and its conduction-band bottom 0.25 eV above r²SCAN+rVV10's, whose gap is 0.68 eV with the supercell's settings. These values leave out spin–orbit coupling, which narrows the ground state's gap by 0.15 eV. Unless it is said below, a deep level stays put while those edges move, so its depth changes by that edge's shift.", "At a charge of −1, it has 2 Ga at 2.54 Å and 1 As at 2.55 Å, and one As atom has moved 1.6 Å away from it. At a charge of 0, with one unpaired electron and 45% of the atoms' spin on one Sb and one As, it has 1 As at 2.53 Å and 3 Ga at 2.56 to 3.03 Å, and one As atom has moved 1.6 Å away from it. At a charge of +1, it has 1 Ga at 2.48 Å and 2 Sb at 2.72 to 2.79 Å, and one Ga atom has moved 0.9 Å away from it.", "These energies put the crystal 17 meV per atom above its competing phases of other formulas, which is within the functional's error, so it is taken as level with them, which narrows the chemical potentials' range or fixes them.", "At a charge of +1 the defect can capture an electron from the conduction-band bottom, which frees 0.65 eV. The atoms then rearrange, by 67.2 amu^½ Å in mass-weighted distance, and give 0.79 eV to phonons, which is more than that, so it gives off no light. An atom moves by 1.5 Å or more, so that distance is too long if a like site lies nearer. By the forces that set off that motion, the phonons' mean energy is 6 meV, and so the Huang–Rhys factor is 137. The two states' parabolas cross 0.01 eV up, which is the classical barrier to capture without light. Any error in HSE06's gap passes into these energies. One pair of parabolas doesn't describe so long a move, so the phonons' energy, the Huang–Rhys factor and the barrier can't be trusted. In our tests in GaN, this method's emission peaks were 0.15 to 0.9 eV too low.", "The charge 0 is stable by only 0.12 eV, which is within this method's error, so it may not be stable at all. Each charge's spin was chosen in PBEsol, at a k-point that splits degenerate levels, so a higher one may be the true one. Only its likeliest places were calculated, so a lower one may have been missed. Only the nearest neighbours are listed, so longer bonds may be left out."]}, "run_times": {"this_property": ["Our DFT code, r²SCAN single point, 2 runs (8 atoms): 12 s (200 k-points) and 13 s (75 k-points) on 4 vCPUs.", "Our DFT code, r²SCAN single point with band energies, 3 runs (8 atoms): from 8 s (5×5×5 k-mesh, bands at 4 k-points) to 15 s (147 k-points, bands at 3 k-points) on 4 vCPUs (Intel Xeon), summing to 37 s.", "Our DFT code, HSE06 single point with band energies (8 atoms, 75 k-points, bands at 2 k-points): 61 s on 16 vCPUs (AMD EPYC).", "Our DFT code, r²SCAN DFPT Γ-point phonons, permittivity and Born charges with their ground state (8 atoms, 200 k-points, further k-points of its own for the field's response): 78 s on 16 vCPUs (AMD EPYC).", "pydefect, finite-size charge corrections, 25 runs: 2 to 4 s each on 4 vCPUs, summing to 66 s.", "Its runs, timed or not, include those on the perfect crystal, and any on an element, but not those behind its hull of competing phases."]}}